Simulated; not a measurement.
{"formula": "CsRbK2OCl2", "space_group": "I4mm", "property": "electric field gradients and quadrupole couplings", "method": {"name": "r²SCAN+rVV10", "program": "dft", "known_error": "In our tests on 74 crystals, 83 quadrupole couplings of various elements lay typically 10% from the measured ones, and within 25% four times in five, though small ones can be far off."}, "notes": ["The gradients are for atoms at rest. Vzz is the tensor's principal value of largest size. A coupling is the size of eQVzz/h, for the isotope's tabulated quadrupole moment Q (Stone, IAEA, INDC(NDS)-0833, 2021). A site's number counts its element's sites in the structure's order.", "The remaining notes are on the crystal's structure and ground state.", "The gap in r²SCAN+rVV10 is typically 20 to 30% too narrow, by our tests."], "values": {"sites": {"Cs": {"Vzz_1e21_V_per_m2": -14.4, "asymmetry": 0.0, "isotope": "133Cs", "quadrupole_coupling_size_MHz": 1.19, "highest_NQR_line_MHz": 0.255}, "Rb": {"Vzz_1e21_V_per_m2": -9.87, "asymmetry": 0.0, "isotope": "87Rb", "quadrupole_coupling_size_MHz": 31.9, "highest_NQR_line_MHz": 15.9}, "K": {"Vzz_1e21_V_per_m2": -9.51, "asymmetry": 0.16, "isotope": "39K", "quadrupole_coupling_size_MHz": 13.9, "highest_NQR_line_MHz": 6.96}, "O": {"Vzz_1e21_V_per_m2": 0.31, "asymmetry": 0.0, "isotope": "17O", "quadrupole_coupling_size_MHz": 0.19, "highest_NQR_line_MHz": 0.057}, "Cl1": {"Vzz_1e21_V_per_m2": -0.127, "asymmetry": 0.0, "Vzz_axis": "along c (towards a neighbouring Rb)", "isotope": "35Cl", "quadrupole_coupling_size_MHz": 0.252, "highest_NQR_line_MHz": 0.126}, "Cl2": {"Vzz_1e21_V_per_m2": -1.58, "asymmetry": 0.0, "Vzz_axis": "along c (towards a neighbouring Cs)", "isotope": "35Cl", "quadrupole_coupling_size_MHz": 3.12, "highest_NQR_line_MHz": 1.56}}}, "structure": {"cell": {"a": 5.092, "c": 16.806}, "sites": [["Cs", "2a", 0, 0, 0], ["Rb", "2a", 0, 0, 0.3201], ["K", "4b", 0, 0.5, 0.1614], ["O", "2a", 0, 0, 0.1624], ["Cl", "2a", 0, 0, 0.5255], ["Cl", "2a", 0, 0, 0.7899]], "relaxed_in": "r²SCAN+rVV10", "starting_structure": "a calculated one from the Open Quantum Materials Database"}, "ground_state": {"method": "r²SCAN+rVV10", "program": "dft", "energy_above_hull_meV_per_atom": 19, "magnetic_order": "none"}, "notes_on_the_results": {"notes": ["By Löwdin's projections, Cl1's p orbital along the axis of Vzz holds 1.91 electrons, and the two across it 1.86 each on average; Cl2's p orbital along the axis of Vzz holds 1.90 electrons, and the two across it 1.92 each on average. These counts move charge from anions to cations, so they compare only between sites with like neighbours, and to about 0.03 electron. In our tests an imbalance of under 0.2 electron followed the gradient poorly."]}, "run_times": {"this_property": ["r²SCAN+rVV10 single point with electric field gradients (7 atoms, 200 k-points): 17 s on 4 vCPUs (Intel Xeon).", "r²SCAN+rVV10 single point (7 atoms, 200 k-points): 22 s on 4 vCPUs (Intel Xeon).", "Together these used 2.6 vCPU-minutes."]}}